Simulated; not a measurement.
{"formula": "Sr2LaYS4", "space_group": "P2/m", "property": "electric field gradients and quadrupole couplings", "method": {"name": "r²SCAN+rVV10", "program": "dft", "known_error": "In our tests on 74 crystals, 83 quadrupole couplings of various elements lay typically 10% from the measured ones, and within 25% four times in five, though small ones can be far off."}, "notes": ["The gradients are for atoms at rest. Vzz is the tensor's principal value of largest size. A coupling is the size of eQVzz/h, for the isotope's tabulated quadrupole moment Q (Stone, IAEA, INDC(NDS)-0833, 2021). A site's number counts its element's sites in the structure's order."], "caution": "Some of these results are doubtful; see the notes after them.", "structure": {"cell": {"a": 7.109, "b": 4.095, "c": 7.211, "beta": 109.11}, "sites": [["Sr", "1a", 0, 0, 0], ["Sr", "1e", 0.5, 0.5, 0], ["La", "1f", 0, 0.5, 0.5], ["Y", "1g", 0.5, 0, 0.5], ["S", "2m", 0.2574, 0, 0.7411], ["S", "2n", 0.2646, 0.5, 0.2656]], "relaxed_in": "r²SCAN+rVV10", "starting_structure": "a calculated one from the Alexandria database"}, "values": {"sites": {"Sr1": {"Vzz_1e21_V_per_m2": -1.01, "asymmetry": 0.77, "isotope": "87Sr", "quadrupole_coupling_size_MHz": 7.42, "highest_NQR_line_MHz": 1.18}, "Sr2": {"Vzz_1e21_V_per_m2": -1.46, "asymmetry": 0.84, "isotope": "87Sr", "quadrupole_coupling_size_MHz": 10.8, "highest_NQR_line_MHz": 1.69}, "La": {"Vzz_1e21_V_per_m2": 2.01, "asymmetry": 0.93, "Vzz_axis": "along c", "isotope": "139La", "quadrupole_coupling_size_MHz": 10.0, "highest_NQR_line_MHz": 1.94}, "Y": {"Vzz_1e21_V_per_m2": 0.6, "asymmetry": 0.91}, "S1": {"Vzz_1e21_V_per_m2": 1.97, "asymmetry": 0.01, "isotope": "33S", "quadrupole_coupling_size_MHz": 3.31, "highest_NQR_line_MHz": 1.66}, "S2": {"Vzz_1e21_V_per_m2": -1.92, "asymmetry": 0.08, "isotope": "33S", "quadrupole_coupling_size_MHz": 3.23, "highest_NQR_line_MHz": 1.61}}}, "ground_state": {"method": "r²SCAN+rVV10", "program": "dft", "energy_above_hull_meV_per_atom": 53, "magnetic_order": "none"}, "notes_on_the_results": {"notes": ["At Sr1, Sr2, Y, S1 and S2, a coarser mesh of k-points may change the gradient by up to a quarter, or by 0.04 × 10²¹ V/m² where it is small.", "Where the asymmetry is near 1, Vzz's sign and axis say little."]}, "run_times": {"this_property": ["r²SCAN+rVV10 single point with electric field gradients, 2 runs (8 atoms): 16 s (960 k-points) and 20 s (1,920 k-points) on 16 vCPUs (AMD EPYC)."]}}